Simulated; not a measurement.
{"formula": "Cs2YCuBr6", "space_group": "Fm-3m", "property": "refractive index and optical absorption", "method": {"name": "r²SCAN+rVV10 by independent particles, moved to HSE06's gap, without excitons, local fields, phonons or spin–orbit coupling", "program": "dft", "known_error": "In our tests on 54 crystals with direct gaps over 1.2 eV, it missed the refractive index measured below the gap by 3% on average, while Abbe numbers were about a quarter too high, and absorption near the edge was often only half the measured."}, "notes": ["The onsets rest on HSE06's gap, which is too narrow in such halides, and leave out excitons, which lower a real edge and so take back part of that error. In our tests on five, that gap lay from 1.5 eV under the measured edge of absorption to 0.3 above it.", "The remaining notes are on the crystal's structure and ground state.", "r²SCAN binds monovalent Cu in halides too weakly against divalent Cu and the metal, by 0.3 to 0.5 eV for each Cu atom in our tests against measurement. So it makes the real CuCl, CuBr and CuI unstable, and halides with less Cu too stable.", "r²SCAN+rVV10 puts Cu's and Ag's filled d levels too high, so such a compound's gap is typically 1 to 2 eV too narrow, and can close."], "values": {"refractive_index_at_long_wavelengths": 1.87, "electronic_permittivity": 3.48, "refractive_index_at_589_nm": 1.91, "abbe_number": 28, "onset_of_direct_absorption_at_1_per_μm_eV": 4.34, "onset_above_band_gap_eV": 0.2, "onset_of_direct_absorption_at_10_per_μm_eV": 4.42, "direct_absorption_at_589_nm_per_μm": 0, "efficiency_of_an_ideal_solar_cell_0.5_μm_thick_by_direct_absorption_percent": 0.0}, "structure": {"cell": {"a": 10.871}, "sites": [["Cs", "8c", 0.25, 0.25, 0.25], ["Y", "4a", 0, 0, 0], ["Cu", "4b", 0.5, 0.5, 0.5], ["Br", "24e", 0.2556, 0, 0]], "relaxed_in": "r²SCAN+rVV10", "starting_structure": "a calculated one from the Materials Project"}, "ground_state": {"method": "r²SCAN+rVV10", "program": "dft", "energy_above_hull_meV_per_atom": 29, "magnetic_order": "none"}, "notes_on_the_results": {"notes": ["Every transition is moved up by 1.44 eV, which makes the least direct gap 4.34 eV, as in HSE06. The band gap in HSE06 is 4.14 eV, and without phonons nothing is absorbed between the two.", "The transition across r²SCAN+rVV10's least direct gap, at L, is weak: its Kane energy 2|p|²/m is 0.32 eV, as a mean over polarisations. That is summed over the 2 transitions within about 0.03 eV of the lowest. The first transition at that point whose mean Kane energy is 1 eV or more lies 1.73 eV higher. But absorption is strong just above that gap, so the transition across the least direct gap doesn't describe the edge.", "Up to 11 eV, the mean ε₂, smoothed by 0.1 eV, has peaks of 0.99 at 4.5 eV, 1.9 at 5.1 eV, 6.2 at 6.8 eV and 4.8 at 9.1 eV."]}, "run_times": {"this_property": ["HSE06 single point with band energies (10 atoms, 3×3×3 k-mesh, bands at 4 k-points): 15 s on 16 vCPUs (Intel Xeon).", "r²SCAN+rVV10 single point with independent-particle optics (10 atoms, 4×4×4 k-mesh, 106 bands, k·p interpolation between the k-points): 32 s on 4 vCPUs (Intel Xeon).", "r²SCAN+rVV10 single point with independent-particle optics (10 atoms, 4×4×4 k-mesh, 1 k-point for the optics, 29 empty bands): 22 s on 4 vCPUs (Intel Xeon).", "Together these used 7.6 vCPU-minutes."]}}